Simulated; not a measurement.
{"formula": "Ba3CrN3", "space_group": "Cmcm", "property": "Bader charges", "method": {"name": "r²SCAN, with Bader's analysis of the density", "program": "our DFT code", "known_error": "In our tests on over 100 crystals, our DFT code's and VASP's mean charges of an element differed by 0.01 e in the median, and by about 0.3 e at most, in perchlorates, where our DFT code's match a calculation with all the electrons."}, "notes": ["Sites are numbered by element in the order of the structure's list, and are given only where an element's atoms differ by 0.05 e or more.", "A Bader charge is not an oxidation state: in a salt it's usually smaller, and in an alloy it also counts how the atoms share the space.", "Our own script averages the atoms' charges, and gives any maximum of the density on a bond between two like atoms of a non-metal or metalloid to those atoms.", "Electrons between the atoms, as in an electride, count as an atom's unless the density has a maximum there."], "caution": "The crystal's structure or ground state is in some doubt; see the notes after the results.", "structure": {"cell": {"a": 9.045, "b": 11.136, "c": 5.839}, "sites": [["Ba", "4c", 0, 0.1105, 0.25], ["Ba", "8g", 0.1999, 0.3823, 0.25], ["Cr", "4c", 0, 0.7067, 0.25], ["N", "4c", 0, 0.8659, 0.25], ["N", "8g", 0.1718, 0.6375, 0.25]], "relaxed_in": "r²SCAN", "starting_structure": "a guess, made by putting other elements into another crystal's structure, and relaxing or resizing it with learned potentials"}, "values": {"mean_charges_e": {"Ba": 1.23, "Cr": 1.09, "N": -1.59}, "charges_of_unlike_sites_e": {"Ba1": 1.17, "Ba2": 1.26}, "mean_basin_volumes_Å3": {"Ba": 26.3, "Cr": 14.1, "N": 18.0}}, "ground_state": {"method": "r²SCAN", "program": "our DFT code", "energy_above_hull_meV_per_atom": 125, "magnetic_order": "antiferromagnetic", "kind_of_order_is_decided_in_this_method": false}, "notes_on_the_results": {"notes": ["The remaining notes are on the crystal's structure and ground state.", "The crystal lies 125 meV per atom above another structure of this formula, one from the Materials Project in space group P6_3/m.", "The magnetic order is undecided, since the lowest states are too close to rank with confidence. DFT often gives a metal weak moments that the real one lacks, so this one's may not be real."]}, "run_times": {"this_property": ["Our DFT code, r²SCAN single point with Bader charges (28 atoms, 144 k-points, spin-polarised): 53 s on 16 vCPUs (AMD EPYC)."]}}